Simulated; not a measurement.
{"formula": "CsBaMg2F7", "space_group": "P4/mmm", "property": "band gap", "method": {"name": "HSE06, without phonons or spin–orbit coupling, but for the values that name the coupling", "program": "dft"}, "structure": {"cell": {"a": 3.936, "c": 11.327}, "sites": [["Cs", "1a", 0, 0, 0], ["Ba", "1b", 0, 0, 0.5], ["Mg", "2h", 0.5, 0.5, 0.2944], ["F", "1d", 0.5, 0.5, 0.5], ["F", "2h", 0.5, 0.5, 0.1313], ["F", "4i", 0, 0.5, 0.3314]], "relaxed_in": "r²SCAN", "starting_structure": "a calculated one from the Alexandria database"}, "values": {"band_gap_eV": 8.4, "gap_type": "indirect", "valence_top_at": "M", "conduction_bottom_at": "Γ", "least_direct_gap_eV": 8.47, "least_direct_gap_at": "Γ", "band_gap_with_spin_orbit_eV": 8.37}, "ground_state": {"method": "r²SCAN", "program": "dft", "energy_above_hull_meV_per_atom": 29, "band_gap_eV": 7.14, "magnetic_order": "none"}, "notes_on_the_results": {"notes": ["The gap with spin–orbit coupling is HSE06's, less the 0.03 eV that the coupling takes from the gap in r²SCAN on this structure."], "on_the_method": {"known_error": "In our tests on 19 halides to which it gave over 6 eV, HSE06 was 2 eV narrower than the measured gap on average."}}, "run_times": {"this_property": ["HSE06 single point with band energies (11 atoms, 36 k-points, bands at 4 k-points): 13 s on 16 vCPUs (Intel Xeon).", "r²SCAN+SOC single point with band energies (11 atoms, 50 k-points, with a search for the band edges over many further k-points): 15 s on 16 vCPUs (Intel Xeon).", "Together these used 7.5 vCPU-minutes.", "Of these, the runs added for a study of the band edges with spin–orbit coupling (methods run: r²SCAN+SOC) used 4.0 vCPU-minutes.", "A calculation may also rest on runs that weren't added for it."]}}